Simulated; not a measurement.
{"formula": "Ba2Cu2SeSF2", "space_group": "P4mm", "property": "electronic permittivity and Born charges", "method": {"name": "HSE06 perturbation theory, with the ions held, on the structure from r²SCAN", "program": "dft", "known_error": "In our tests of HSE06 on 19 crystals without moments, the electronic permittivity was typically 2% from the measured one, and at worst 35% too low."}, "notes": ["The indices and the reflectance, at normal incidence, hold well below the gap and above the vibrations, and the polarisability is by Clausius and Mossotti's relation. A single permittivity is a mean over directions, and the single index and the reflectance follow from the mean electronic permittivity. The principal indices are listed lowest first, and the birefringence is their spread.", "Tensors have x along a and y in the plane of a and b, and a Born tensor is that of the atom at its site's listed position, with a row for each direction of the field. An element's sites are numbered in the structure's order.", "The structure's stability wasn't tested in HSE06.", "The remaining notes are on the crystal's structure and ground state.", "r²SCAN puts Cu's and Ag's filled d levels too high, so such a compound's gap is typically 0.6 to 1.1 eV too narrow, and can close."], "values": {"electronic_permittivity": 4.83, "refractive_index": 2.2, "principal_refractive_indices": [1.991, 2.295, 2.295], "birefringence": 0.305, "reflectance_below_the_gap": 0.14, "electronic_polarisability_Å3_per_formula_unit": 21.1, "electronic_permittivity_tensor": [[5.27, 0, 0], [0, 5.27, 0], [0, 0, 3.96]], "born_charges_e": [{"site": "Ba1", "mean": 2.97, "tensor": [[2.71, 0, 0], [0, 2.71, 0], [0, 0, 3.5]]}, {"site": "Ba2", "mean": 2.9, "tensor": [[2.69, 0, 0], [0, 2.69, 0], [0, 0, 3.33]]}, {"site": "Cu", "mean": 0.86, "tensor": [[1.14, 0, 0], [0, 1.14, 0], [0, 0, 0.31]]}, {"site": "Se", "mean": -2.08, "tensor": [[-2.43, 0, 0], [0, -2.43, 0], [0, 0, -1.38]]}, {"site": "S", "mean": -2.16, "tensor": [[-2.52, 0, 0], [0, -2.52, 0], [0, 0, -1.43]]}, {"site": "F", "mean": -1.68, "tensor": [[-1.37, 0, 0], [0, -1.36, 0], [0, 0, -2.31]]}]}, "structure": {"cell": {"a": 4.154, "c": 9.145}, "sites": [["Ba", "1a", 0, 0, 0], ["Ba", "1b", 0.5, 0.5, 0.3496], ["Cu", "2c", 0.5, 0, 0.6883], ["Se", "1a", 0, 0, 0.5295], ["S", "1b", 0.5, 0.5, 0.8239], ["F", "2c", 0.5, 0, 0.1744]], "relaxed_in": "r²SCAN", "starting_structure": "a calculated one from the Open Quantum Materials Database"}, "ground_state": {"method": "r²SCAN", "program": "dft", "energy_above_hull_meV_per_atom": 3, "magnetic_order": "none"}, "run_times": {"this_property": ["HSE06 single point (8 atoms, 32 k-points): 9 s on 16 vCPUs (AMD EPYC).", "HSE06 DFPT permittivity and Born charges with their ground state (8 atoms, 32 k-points, further k-points of its own for the field's response): 51 s on 16 vCPUs (AMD EPYC).", "Together these used 16 vCPU-minutes."]}}